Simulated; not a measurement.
{"formula": "SrRhSn5", "space_group": "P4/mmm", "property": "Bader charges", "method": {"name": "r²SCAN, with Bader's analysis of the density", "program": "our DFT code", "known_error": "In our tests on over 100 crystals, our DFT code's and VASP's mean charges of an element differed by 0.01 e in the median, and by about 0.3 e at most, in perchlorates, where our DFT code's match a calculation with all the electrons."}, "notes": ["Sites are numbered by element in the order of the structure's list, and are given only where an element's atoms differ by 0.05 e or more.", "A Bader charge is not an oxidation state: in a salt it's usually smaller, and in an alloy it also counts how the atoms share the space.", "Our own script averages the atoms' charges, and gives any maximum of the density on a bond between two like atoms of a non-metal or metalloid to those atoms.", "Electrons between the atoms, as in an electride, count as an atom's unless the density has a maximum there.", "The values leave out spin–orbit coupling.", "The remaining notes are on the crystal's structure and ground state.", "r²SCAN puts grey tin, the reference for Sn, about 0.1 eV per atom too far below white tin, the metal (against the real difference in Mehl et al., arXiv:2010.07168). So a metal's formation energy can be about 0.1 eV too high for each Sn atom, as our fit to measured intermetallics also finds, with a wide scatter. That changes its energy above the hull only where elemental Sn is a competing phase."], "values": {"mean_charges_e": {"Sr": 1.31, "Rh": -0.85, "Sn": -0.09}, "charges_of_unlike_sites_e": {"Sn1": -0.41, "Sn2": -0.01}, "mean_basin_volumes_Å3": {"Sr": 18.3, "Rh": 21.0, "Sn": 27.4}}, "structure": {"cell": {"a": 4.733, "c": 7.864}, "sites": [["Sr", "1a", 0, 0, 0], ["Rh", "1b", 0, 0, 0.5], ["Sn", "1c", 0.5, 0.5, 0], ["Sn", "4i", 0, 0.5, 0.3095]], "relaxed_in": "r²SCAN", "starting_structure": "a calculated one from the Alexandria database"}, "ground_state": {"method": "r²SCAN", "program": "our DFT code", "energy_above_hull_meV_per_atom": 81, "magnetic_order": "none"}, "run_times": {"this_property": ["Our DFT code, r²SCAN single point with Bader charges (7 atoms, 512 k-points): 18 s on 4 vCPUs (AMD EPYC)."]}}